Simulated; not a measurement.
{"property": "hyperfine couplings of a paramagnetic defect, as ESR and ENDOR would see them", "host": "α-Al₂O₃", "formula": "Al2O3", "defect": "Pd on a site of Al", "symbol": "Pd_Al", "charge": -2, "spin_S": "1/2", "method": "Every coupling is calculated by DFT, and not measured, in the plane-wave PAW program VASP 6.6.1 (a patched build), with the tensors as in Szász, Hornos, Marsman and Gali (Phys. Rev. B 88, 075202). Each is under its method's name: the screened hybrid HSE06; DD-PBE0, an unscreened hybrid with a share of 1/ε∞ = 0.322 of exact exchange (with ε∞ from r²SCAN in our DFT code); the meta-GGA r²SCAN; or the GGA PBEsol. With less exact exchange a trapped carrier tends to spread further. The cell has 190 sites, on r²SCAN's lattice from our DFT code, with the Γ point alone, a cutoff of 400 eV and the PAW files Al_GW, O and Pd_sv_GW. The starting structure and the spin came from an earlier search over sites, shapes and spins, in r²SCAN and HSE06 in our DFT code. HSE06 relaxed it at that spin, aiming at forces under 0.05 eV/Å. Each method was then made self-consistent at that one structure and spin, from HSE06's orbitals. The contact term includes VASP's perturbative term for the core's polarisation at O and Pd, which VASP finds with a GGA's potential in every method. It leaves out the frozen core's polarisation at Al. No quadrupole coupling is given for Pd, as the field gradient there depends too much on the PAW file or on spin–orbit coupling. The calculation is scalar-relativistic, with no spin–orbit coupling, and so has no g shift and no orbital term. It has no vibrations either. Nuclear spins, moments and abundances are from EasySpin's table, after Stone (IAEA INDC(NDS)-0658 and 0650).", "lab_check": "For transition-metal guests' own nuclei, the method missed its check against 28 measured couplings: HSE06's median error in a coupling's size was 39%, with 8 within 30%. DD-PBE0's was 39%, r²SCAN's 51% and PBEsol's 48%. Even the 16 d³ and d⁵ ions of V to Fe, which have little orbital moment, were all too small in size in HSE06, by 30 to 57%. The 5 d⁷ and d⁸ ions of Co, Ni and Cu, whose orbital term is left out, were all too large, by 15 to 216%. For nuclei other than transition-metal guests' own, the method passed its check against 73 measured couplings of 45 centres: HSE06's median error in a coupling's size was 7%, with 65 within 30%. DD-PBE0's was 7%, r²SCAN's 10% and PBEsol's 19%. HSE06's median error in 16 measured quadrupole couplings' sizes was 8%, and 58 of 71 centres had the point group of their source's model. Signs weren't checked, and many of the measured values were read from abstracts or from others' tables. Another 8 measured centres have no finished calculation.", "known_error": "In tests in HSE06 on a few centres, the largest coupling of the atom with the most spin changed by up to 7% in a cell twice as large (5 centres, in SiC, AlN, Si₃N₄ and HfO₂), by up to 3% with a higher cutoff and finer grids (9 centres), and by under 1% when relaxed further (10). In the first two of those tests, weaker couplings changed by up to 11% and 6%. All of those were at the Γ point. For five more centres in smaller cells of InGaZnO₄, In₂O₃ and ZnO, three of them at a mean-value point, the higher cutoff and finer grids changed none by over 4%. In narrower gaps the spin reaches further, and the errors are larger: for Se⁺ in Si, in PBEsol, 512 sites on a mesh changed the nearest Si's coupling by about 20%, and a weaker one by over a factor of two. Each PAW file was tested on a few small radicals or free ions, against all-electron X2C in PySCF in the same functional, with the coupling's operator by our own code. Each isotope below has VASP's error in a for the worst test with s-like spin, and for the worst with pure p or d spin, whose a comes from polarisation alone, where there was such a test. Those errors are percentages of the all-electron HSE06 value, and a positive one lies on the side away from zero. With p or d spin, much of r²SCAN's and PBEsol's difference from HSE06 in a is this error in the core's treatment, so b and the atoms' spins compare the functionals more fairly. The field gradients weren't tested in that way. Quadrupole couplings of B, Zn, Ga, Ge and In may be somewhat off. Searching 47 defects again, with three times the random moves, found a state that was over 0.1 eV lower at 5 of their 154 stable charges (3%), all in oxides.", "definitions": "Couplings are for H = S·A·I, with the state's whole spin S, and include the sign of the isotope's magnetic moment. The isotropic part a is the contact term. The axial part b is half of the dipolar principal value of largest size, so an axial tensor has a + 2b along its axis and a − b across it. At g = 2, 28.0 MHz splits a line by 1 mT. Vzz is the electric field gradient's principal value of largest size, and η is |Vxx − Vyy|/|Vzz|. In the methods other than HSE06, b and Vzz are from the principal values whose axes lie nearest to HSE06's. An atom's spin is the net spin, in electrons, of all the space that is nearer to it than to any other atom, so a vacancy's is shared among its neighbours. The parts by angular momentum are those within its PAW sphere, which misses much of a diffuse orbital and can take in some of a neighbour's. Places are in Å from the defect's middle. They and the axes are in the Cartesian frame of the primitive cell below. A small v is a vacancy.", "notes": ["Spin lies in the d shell of Pd. Except in high-spin d⁵ and octahedral d³, the missing orbital term can change its couplings by up to a factor of three, or even their sign.", "The quadrupole coupling of Al may be somewhat too small, through its PAW file."], "structure_in_HSE06": {"in_words": "One Pd lies on a 6-fold site of Al, with 6 O at 2.07 to 2.43 Å.", "atoms_as_element_x_y_z_spin": ["Pd 0.00 0.00 0.00 0.80", "O 0.86 1.77 0.63 0.07", "O 1.16 -1.64 0.61 0.03", "O -2.04 -0.10 0.61 0.01", "O -0.79 -1.30 -1.72 0.06", "O -0.74 1.43 -1.80 0.02", "O 1.62 -0.02 -1.82 0.01"]}, "spin_on_all_atoms_by_element": {"HSE06": {"Al": 0.0, "O": 0.2, "Pd": 0.8}, "DD-PBE0": {"Al": 0.0, "O": 0.19, "Pd": 0.81}, "r²SCAN": {"Al": 0.0, "O": 0.23, "Pd": 0.77}, "PBEsol": {"Al": 0.0, "O": 0.28, "Pd": 0.72}}, "isotopes": {"¹⁰⁵Pd": {"I": "5/2", "γ/2π_MHz/T": -1.959, "Q_barn": 0.66, "natural_abundance_percent": 22.33, "tests_on_radicals": {"with pure d spin": {"all_electron_a_in_HSE06_MHz": 134, "VASP's_error_percent": {"HSE06": 2, "r²SCAN": 11, "PBEsol": 0}}}}, "¹⁷O": {"I": "5/2", "γ/2π_MHz/T": -5.774, "Q_barn": -0.0256, "natural_abundance_percent": 0.038, "tests_on_radicals": {"with s-like spin": {"all_electron_a_in_HSE06_MHz": -275, "VASP's_error_percent": {"HSE06": 3, "r²SCAN": 15, "PBEsol": 6}}, "with pure p spin": {"all_electron_a_in_HSE06_MHz": -58.8, "VASP's_error_percent": {"HSE06": 5, "r²SCAN": 69, "PBEsol": 19}}, "VASP's_error_in_b_in_HSE06_percent": 2}}, "²⁷Al": {"I": "5/2", "γ/2π_MHz/T": 11.103, "Q_barn": 0.1466, "natural_abundance_percent": 100.0, "tests_on_radicals": {"with s-like spin": {"all_electron_a_in_HSE06_MHz": 640, "VASP's_error_percent": {"HSE06": -1, "r²SCAN": -5, "PBEsol": 0}}, "with pure p spin": {"all_electron_a_in_HSE06_MHz": -118, "VASP's_error_percent": {"HSE06": 4, "r²SCAN": 11, "PBEsol": -4}}, "VASP's_error_in_b_in_HSE06_percent": 0}}}, "about_the_shells": "No symmetry was imposed on the runs. The approximate point group has those of the crystal's operations that keep the nearby atoms within 0.07 Å (0.2 Å in a flexible network, if its bonds match), and the main spins and their couplings within 15%, in HSE06 or on a mesh if one was run. Spins and tensors are averaged over it, since the supercell and its k-point often have less symmetry than the defect. Where they split like nuclei by more than that, the group found is too low. A shell is the nuclei of one element that lie about as far from the defect's middle and whose principal values match within about 5% of the largest, by symmetry or by chance. Its values are their mean, and its place, neighbours and axis are those of one of them. Only the defect's own atoms, those with the most spin and the most strongly coupled are given, and none that lies nearly as close to the defect's image in the next cell. The values are for one frozen structure, whose spin can be gathered on fewer atoms than ESR finds. A real centre that hops or tunnels between like distortions shows their average, and one on another of the host's sites may differ.", "approximate_point_group": "C1", "shells": [{"nucleus": "¹⁰⁵Pd", "count": 1, "role": "the defect's own and the one with the most spin in HSE06", "place_Å": "0.00 0.00 0.00", "neighbours": "6 O at 2.07 to 2.43 Å", "spin_on_each_atom": {"HSE06": 0.795, "DD-PBE0": 0.811, "r²SCAN": 0.767, "PBEsol": 0.718}, "spin_in_its_sphere_in_HSE06": {"p": 0.003, "d": 0.769}, "isotropic_a_MHz": {"HSE06": 105, "DD-PBE0": 117, "r²SCAN": 122, "PBEsol": 62.8}, "core's_part_of_a_in_HSE06_MHz": 26.5, "axial_b_MHz": {"HSE06": -44.4, "DD-PBE0": -44.9, "r²SCAN": -42.6, "PBEsol": -41.3}, "principal_values_in_HSE06_MHz": [174, 125, 16.4], "axis_of_b_in_HSE06": "0.37 0.76 0.53"}, {"nucleus": "¹⁷O", "count": 1, "place_Å": "-0.79 -1.30 -1.72", "from_the_nearest_atom_with_the_most_spin_Å": 2.3, "neighbours": "3 Al at 1.80 to 1.92 Å and 1 Pd at 2.30 Å", "spin_on_each_atom": {"HSE06": 0.061, "DD-PBE0": 0.057, "r²SCAN": 0.068, "PBEsol": 0.079}, "spin_in_its_sphere_in_HSE06": {"s": 0.006, "p": 0.046}, "isotropic_a_MHz": {"HSE06": -49.3, "DD-PBE0": -49.1, "r²SCAN": -53.6, "PBEsol": -51.1}, "core's_part_of_a_in_HSE06_MHz": 7.45, "axial_b_MHz": {"HSE06": -10.2, "DD-PBE0": -9.67, "r²SCAN": -11.3, "PBEsol": -12.4}, "principal_values_in_HSE06_MHz": [-69.6, -39.2, -39.1], "axis_of_b_in_HSE06": "0.36 0.37 0.85", "quadrupole_coupling_eQVzz/h_MHz": {"HSE06": 2.21, "DD-PBE0": 2.27, "r²SCAN": 2.01, "PBEsol": 1.83}, "η_in_HSE06": 0.9}, {"nucleus": "¹⁷O", "count": 1, "place_Å": "0.86 1.77 0.63", "from_the_nearest_atom_with_the_most_spin_Å": 2.07, "neighbours": "3 Al at 1.78 to 1.89 Å and 1 Pd at 2.07 Å", "spin_on_each_atom": {"HSE06": 0.065, "DD-PBE0": 0.061, "r²SCAN": 0.074, "PBEsol": 0.084}, "spin_in_its_sphere_in_HSE06": {"s": 0.005, "p": 0.05}, "isotropic_a_MHz": {"HSE06": -40.5, "DD-PBE0": -41.2, "r²SCAN": -44.1, "PBEsol": -36.5}, "core's_part_of_a_in_HSE06_MHz": 8.6, "axial_b_MHz": {"HSE06": -11.7, "DD-PBE0": -11.1, "r²SCAN": -13.3, "PBEsol": -14.1}, "principal_values_in_HSE06_MHz": [-64.0, -28.9, -28.7], "axis_of_b_in_HSE06": "0.42 0.91 0.03", "quadrupole_coupling_eQVzz/h_MHz": {"HSE06": 1.58, "DD-PBE0": 1.59, "r²SCAN": 1.49, "PBEsol": 1.56}, "η_in_HSE06": 0.68}, {"nucleus": "¹⁷O", "count": 1, "place_Å": "1.16 -1.64 0.61", "from_the_nearest_atom_with_the_most_spin_Å": 2.1, "neighbours": "3 Al at 1.77 to 1.86 Å and 1 Pd at 2.10 Å", "spin_on_each_atom": {"HSE06": 0.029, "DD-PBE0": 0.028, "r²SCAN": 0.033, "PBEsol": 0.037}, "spin_in_its_sphere_in_HSE06": {"s": 0.002, "p": 0.023}, "isotropic_a_MHz": {"HSE06": -17.0, "DD-PBE0": -17.5, "r²SCAN": -18.2, "PBEsol": -14.7}, "core's_part_of_a_in_HSE06_MHz": 3.89, "axial_b_MHz": {"HSE06": -5.78, "DD-PBE0": -5.54, "r²SCAN": -6.39, "PBEsol": -6.69}, "principal_values_in_HSE06_MHz": [-28.6, -11.5, -10.9], "axis_of_b_in_HSE06": "-0.35 0.93 -0.14", "quadrupole_coupling_eQVzz/h_MHz": {"HSE06": 1.9, "DD-PBE0": 1.96, "r²SCAN": 1.81, "PBEsol": 1.6}, "η_in_HSE06": 0.98}, {"nucleus": "¹⁷O", "count": 1, "place_Å": "-0.74 1.43 -1.80", "from_the_nearest_atom_with_the_most_spin_Å": 2.41, "neighbours": "3 Al at 1.78 to 1.88 Å and 1 Pd at 2.41 Å", "spin_on_each_atom": {"HSE06": 0.018, "DD-PBE0": 0.017, "r²SCAN": 0.02, "PBEsol": 0.025}, "spin_in_its_sphere_in_HSE06": {"s": 0.002, "p": 0.015}, "isotropic_a_MHz": {"HSE06": -12.5, "DD-PBE0": -12.6, "r²SCAN": -12.9, "PBEsol": -12.5}, "core's_part_of_a_in_HSE06_MHz": 2.47, "axial_b_MHz": {"HSE06": -3.68, "DD-PBE0": -3.52, "r²SCAN": -4.02, "PBEsol": -4.49}, "principal_values_in_HSE06_MHz": [-19.9, -8.86, -8.78], "axis_of_b_in_HSE06": "0.20 -0.51 0.84", "quadrupole_coupling_eQVzz/h_MHz": {"HSE06": 3.06, "DD-PBE0": 3.1, "r²SCAN": 2.91, "PBEsol": 2.71}, "η_in_HSE06": 0.56}, {"nucleus": "¹⁷O", "count": 1, "place_Å": "-2.04 -0.10 0.61", "from_the_nearest_atom_with_the_most_spin_Å": 2.13, "neighbours": "3 Al at 1.75 to 1.87 Å and 1 Pd at 2.13 Å", "spin_on_each_atom": {"HSE06": 0.015, "DD-PBE0": 0.013, "r²SCAN": 0.017, "PBEsol": 0.02}, "spin_in_its_sphere_in_HSE06": {"s": 0.001, "p": 0.011}, "isotropic_a_MHz": {"HSE06": -7.57, "DD-PBE0": -7.63, "r²SCAN": -8.62, "PBEsol": -6.65}, "core's_part_of_a_in_HSE06_MHz": 1.93, "axial_b_MHz": {"HSE06": -3.3, "DD-PBE0": -3.14, "r²SCAN": -3.8, "PBEsol": -3.94}, "principal_values_in_HSE06_MHz": [-14.2, -4.49, -4.05], "axis_of_b_in_HSE06": "0.91 0.40 -0.14", "quadrupole_coupling_eQVzz/h_MHz": {"HSE06": 2.21, "DD-PBE0": 2.26, "r²SCAN": 2.14, "PBEsol": 1.9}, "η_in_HSE06": 0.8}, {"nucleus": "¹⁷O", "count": 1, "place_Å": "1.62 -0.02 -1.82", "from_the_nearest_atom_with_the_most_spin_Å": 2.43, "neighbours": "3 Al at 1.77 to 1.88 Å and 1 Pd at 2.43 Å", "spin_on_each_atom": {"HSE06": 0.007, "DD-PBE0": 0.006, "r²SCAN": 0.008, "PBEsol": 0.011}, "spin_in_its_sphere_in_HSE06": {"p": 0.006}, "isotropic_a_MHz": {"HSE06": -3.24, "DD-PBE0": -3.07, "r²SCAN": -3.38, "PBEsol": -3.8}, "core's_part_of_a_in_HSE06_MHz": 1.08, "axial_b_MHz": {"HSE06": -1.9, "DD-PBE0": -1.8, "r²SCAN": -2.18, "PBEsol": -2.38}, "principal_values_in_HSE06_MHz": [-7.04, -1.4, -1.26], "axis_of_b_in_HSE06": "-0.55 0.15 0.82", "quadrupole_coupling_eQVzz/h_MHz": {"HSE06": 3.25, "DD-PBE0": 3.29, "r²SCAN": 3.1, "PBEsol": 2.93}, "η_in_HSE06": 0.55}, {"nucleus": "²⁷Al", "count": 1, "place_Å": "-2.34 -1.32 -0.77", "from_the_nearest_atom_with_the_most_spin_Å": 2.8, "neighbours": "6 O at 1.82 to 2.07 Å", "spin_on_each_atom": {"HSE06": -0.001, "DD-PBE0": -0.001, "r²SCAN": -0.001, "PBEsol": 0.0}, "spin_in_its_sphere_in_HSE06": {"p": -0.001}, "isotropic_a_MHz": {"HSE06": -3.44, "DD-PBE0": -3.41, "r²SCAN": -3.93, "PBEsol": -3.58}, "axial_b_MHz": {"HSE06": 0.77, "DD-PBE0": 0.78, "r²SCAN": 0.76, "PBEsol": 0.75}, "principal_values_in_HSE06_MHz": [-4.27, -4.14, -1.9], "axis_of_b_in_HSE06": "0.87 0.45 0.22", "quadrupole_coupling_eQVzz/h_MHz": {"HSE06": -3.34, "DD-PBE0": -3.37, "r²SCAN": -3.22, "PBEsol": -3.24}, "η_in_HSE06": 0.59}], "agreement_between_methods": {"about": "Each is against HSE06. The overlap is 1 − Σ|s − s′|/Σ(|s| + |s′|) over all atoms, and is 1 where their spins are the same. The counts and the mean are over the shells above that have a principal value of 5 MHz or more in HSE06, and the mean is of the changes' sizes, in the principal value whose axis lies nearest to that of HSE06's largest.", "DD-PBE0": {"overlap_of_the_atoms'_spins": 0.98, "shells_with_the_same_sign_of_a": "7 of 7", "same_strongest_shell": true, "mean_change_in_the_largest_principal_value_percent": 3}, "r²SCAN": {"overlap_of_the_atoms'_spins": 0.97, "shells_with_the_same_sign_of_a": "7 of 7", "same_strongest_shell": true, "mean_change_in_the_largest_principal_value_percent": 9}, "PBEsol": {"overlap_of_the_atoms'_spins": 0.92, "shells_with_the_same_sign_of_a": "7 of 7", "same_strongest_shell": true, "mean_change_in_the_largest_principal_value_percent": 10}}, "host_crystal": {"space_group": "R-3c", "primitive_cell_Å": ["-4.7596 0.0000 0.0000", "2.3798 -4.1219 0.0000", "-2.3798 1.3740 4.3321"], "supercell_matrix": [[-2, -3, -1], [0, 2, -1], [3, 0, -1]], "nearest_image_Å": 12.7}, "run_times": ["a rough start in PBEsol or PBEsol+U, an HSE06 relaxation, and the couplings in HSE06 and then in the three other methods, in VASP (190 atoms): 7,758 s on 16 vCPUs (Intel Xeon)."]}